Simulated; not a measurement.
{"formula": "CaHf15O31", "space_group": "P1", "property": "spin–orbit splittings at the band edges", "method": {"name": "r²SCAN with spin–orbit coupling", "program": "dft", "known_error": "In our tests on 11 semiconductors with no atom heavier than tellurium, r²SCAN's split-off energies were typically 5% under the measured ones (in Carrier and Wei, arXiv:cond-mat/0403409), while its gaps are usually too narrow, and its spin splittings have had only one test against measurement (Sakano et al., arXiv:1205.3005)."}, "notes": ["The bands, and so the gap, were made self-consistent with spin–orbit coupling, with no atom moved.", "But for a few atoms, the crystal's cell is nearly 4 copies of a smaller one. The smaller cell's bands and phonon branches are folded into this one's zone, so a gap may be direct, or a state or mode lie at Γ, only by that folding.", "The remaining notes are on the crystal's structure and ground state.", "The gap in r²SCAN is typically 20 to 30% too narrow, by our tests."], "structure": {"cell": {"a": 7.315, "b": 7.329, "c": 10.08, "alpha": 89.95, "beta": 89.8, "gamma": 88.29}, "sites": [["Ca", "1a", 0.001, 0.0005, 0.0015], ["Hf", "1a", 0.0046, 0.0034, 0.5029], ["Hf", "1a", 0.2135, 0.7297, 0.2317], ["Hf", "1a", 0.2194, 0.7238, 0.7353], ["Hf", "1a", 0.2451, 0.259, 0.2308], ["Hf", "1a", 0.2482, 0.2575, 0.738], ["Hf", "1a", 0.4645, 0.9795, 0.0048], ["Hf", "1a", 0.4688, 0.9739, 0.5008], ["Hf", "1a", 0.4933, 0.507, 0.4924], ["Hf", "1a", 0.4977, 0.5135, 0.0029], ["Hf", "1a", 0.7039, 0.2452, 0.7256], ["Hf", "1a", 0.7159, 0.2257, 0.2333], ["Hf", "1a", 0.7436, 0.7317, 0.7307], ["Hf", "1a", 0.7486, 0.7597, 0.233], ["Hf", "1a", 0.9639, 0.478, 0.0063], ["Hf", "1a", 0.9716, 0.4703, 0.4952], ["O", "1a", 0.0799, 0.2611, 0.8914], ["O", "1a", 0.0995, 0.2424, 0.4059], ["O", "1a", 0.2185, 0.477, 0.6013], ["O", "1a", 0.2281, 0.4875, 0.0935], ["O", "1a", 0.2331, 0.8787, 0.4065], ["O", "1a", 0.2466, 0.0006, 0.1441], ["O", "1a", 0.247, 1.0012, 0.6396], ["O", "1a", 0.2563, 0.8699, 0.8979], ["O", "1a", 0.3368, 0.4997, 0.332], ["O", "1a", 0.3542, 0.4969, 0.8299], ["O", "1a", 0.472, 0.7232, 0.6334], ["O", "1a", 0.4731, 0.7336, 0.137], ["O", "1a", 0.4762, 0.1353, 0.338], ["O", "1a", 0.4895, 0.257, 0.0986], ["O", "1a", 0.4878, 0.1397, 0.8371], ["O", "1a", 0.4926, 0.2529, 0.594], ["O", "1a", 0.5959, 0.7474, 0.4049], ["O", "1a", 0.6164, 0.7632, 0.9047], ["O", "1a", 0.7136, 0.9864, 0.1091], ["O", "1a", 0.7222, 0.9802, 0.6365], ["O", "1a", 0.7285, 0.3944, 0.8949], ["O", "1a", 0.7275, 0.384, 0.3998], ["O", "1a", 0.733, 0.5025, 0.1358], ["O", "1a", 0.7417, 0.4954, 0.6304], ["O", "1a", 0.8361, 0.999, 0.3455], ["O", "1a", 0.9658, 0.2226, 0.6389], ["O", "1a", 0.9754, 0.6582, 0.8412], ["O", "1a", 0.9762, 0.2538, 0.1487], ["O", "1a", 0.9784, 0.6364, 0.3401], ["O", "1a", 0.9869, 0.7377, 0.1091], ["O", "1a", 0.9883, 0.7494, 0.6005]], "relaxed_in": "r²SCAN", "starting_structure": "a calculated one from the Open Quantum Materials Database"}, "values": {"r²SCAN_gap_without_the_coupling_eV": 3.94, "r²SCAN_gap_with_the_coupling_eV": 3.93, "valence_top_at": "Γ", "conduction_bottom_at": "Γ", "valence_spin_splitting_meV": 0, "valence_spin_splitting_coefficient_α_eV_Å": "under 0.05", "conduction_spin_splitting_meV": 0, "conduction_spin_splitting_coefficient_α_eV_Å": "under 0.05"}, "ground_state": {"method": "r²SCAN", "program": "dft", "energy_above_hull_meV_per_atom": 62, "magnetic_order": "none"}, "notes_on_the_results": {"notes": ["Without the coupling, neither edge is a threefold level that lies clear of the other bands, so no split-off energy is given.", "Spins at the valence edge: the band's two branches lie within 1 meV of each other. Near Γ they have no splitting that is linear in k, or one with a coefficient under 0.05 eV Å. The fit gives about 0.047, which is too small to be resolved here.", "Spins at the conduction edge: the band's two branches lie within 1 meV of each other. Near Γ they have no splitting that is linear in k, or one with a coefficient under 0.05 eV Å. The fit gives about 0.033, which is too small to be resolved here."]}, "run_times": {"this_property": ["r²SCAN+SOC single point with band energies (47 atoms, 24 k-points, with a search for the band edges over many further k-points): 7.0 min on 16 vCPUs (AMD EPYC)."]}}